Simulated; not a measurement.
{"formula": "Sc2SnPo4", "space_group": "C2/m", "property": "Bader charges", "method": {"name": "r²SCAN+rVV10, with Bader's analysis of the density", "program": "our DFT code", "known_error": "In our tests on over 100 crystals, our DFT code's and VASP's mean charges of an element differed by 0.01 e in the median, and by about 0.3 e at most, in perchlorates, where our DFT code's match a calculation with all the electrons."}, "notes": ["Sites are numbered by element in the order of the structure's list, and are given only where an element's atoms differ by 0.05 e or more.", "A Bader charge is not an oxidation state: in a salt it's usually smaller, and in an alloy it also counts how the atoms share the space.", "Our own script averages the atoms' charges, and gives any maximum of the density on a bond between two like atoms of a non-metal or metalloid to those atoms.", "The values leave out spin–orbit coupling.", "The remaining notes are on the crystal's structure and ground state.", "Nearly all the compounds of Po from which the hull is built are copies of like elements' compounds, so a missing competing phase is likelier than usual.", "Without spin–orbit coupling, the gap in r²SCAN+rVV10 of a compound of Pb, Bi or Po can be far wider than the real one, as it is in PbTe and Bi₂Te₃.", "With spin–orbit coupling a gap in r²SCAN+rVV10 is usually too narrow, so it needn't be nearer the real one than the gap without."], "structure": {"cell": {"a": 16.433, "b": 4.294, "c": 7.424, "beta": 115.01}, "sites": [["Sc", "4i", 0.2545, 0, 0.2794], ["Sn", "2a", 0, 0, 0], ["Po", "4i", 0.1252, 0, 0.4715], ["Po", "4i", 0.358, 0, 0.0226]], "relaxed_in": "r²SCAN+rVV10", "starting_structure": "a guess, made by putting other elements into another crystal's structure, with its cell estimated from like compounds, by learned potentials and a fit to DFT's volumes"}, "values": {"mean_charges_e": {"Sc": 1.61, "Sn": 0.61, "Po": -0.96}, "charges_of_unlike_sites_e": {"Po1": -0.99, "Po2": -0.93}, "mean_basin_volumes_Å3": {"Sc": 12.7, "Sn": 27.2, "Po": 46.2}}, "ground_state": {"method": "r²SCAN+rVV10", "program": "our DFT code", "energy_above_hull_meV_per_atom": 45, "magnetic_order": "none"}, "repeats": [{"of": "Bader's analysis", "report": ["The program critic2 divided VASP's r²SCAN+rVV10 density of our DFT code's structure among the atoms by Bader's method.", "Bader charges, in e, as each element's mean: Sc +1.59, Sn +0.61 and Po −0.95.", "Where an element's atoms differ, their charges by site are: Po1 −0.98 and Po2 −0.92."]}], "notes_on_the_results": {"notes": ["The remaining notes are on the crystal's structure and ground state.", "Spin–orbit coupling takes the ground state's density of states at the Fermi level from 0.00 to 0.10 per eV per atom."]}, "run_times": {"this_property": ["Our DFT code, r²SCAN+rVV10 single point with Bader charges (7 atoms, 160 k-points): 48 s on 4 vCPUs (Intel Xeon)."]}}